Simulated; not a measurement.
{"material": "amorphous Ga₀.₅La₀.₅O₁.₀₉N₀.₂₇ on 4H-SiC", "family": "amorphous insulators on GaN and silicon carbide", "design": {"channel": "4H-SiC", "host": "Ga", "guest": "La", "share": 0.5, "nitrogen": 0.2}, "what": "one cell of amorphous Ga₀.₅La₀.₅O₁.₀₉N₀.₂₇", "formula": "Ga22La22N12O48", "method": "Quenched from the melt with the learned potential PET-MAD, which also gave the vibrations, and relaxed with its cell in r²SCAN (our DFT code). The gap with vibrations is from one snapshot, so its difference from the gap at rest is noisy. A gap is at Γ. It passes over one filled level for every 20 anions, and up to as many empty ones that are spread over fewer than ten atoms. The optical permittivity is from r²SCAN in VASP.", "check_against_measurements": {"summary": "Barriers for holes were compared with 18 photoemission values from three groups, mostly of simple oxides on GaN. A change of insulator within one group's values was 0.63 eV off, against 1.03 eV for predicting no change, but among the metal oxides alone it was hardly better than predicting no change. Barriers for electrons failed the same check (1.6 eV off, no better than no change), and oxynitrides, the interface's own dipole and the other properties are unchecked.", "properties": {"barrier for holes": {"bar": "missed, with an error in a change of 0.63 eV, where 0.5 was allowed and predicting no change gives 1.03", "least_change_taken_as_resolved": "0.65 eV"}}, "failed": {"barrier for electrons": "an error in a change of 1.63 eV, against a bar of 0.50 and 1.60 for predicting no change"}}, "known_limit": "Against 12 measured cases on GaN and SiC, ten of this method's conduction edges were within about 0.8 eV, as often high as low. MgO's was about 3 eV too low, and that of an oxide of Al and Ti 1.5 eV too high. So a change in the barrier for electrons between insulators was no better than predicting none.", "caveats": ["By our own rule, a cell is partly crystallised if its cations' strongest Bragg peak is over half a perfect crystal's. Glassy ones have 0.15 to 0.4 of it, and some lie between.", "The hybrid's gaps of these glasses can miss those of real films by about 2 eV either way. Silica's is 9.9 eV against a measured 8.9 (Afanas'ev and Stesmans, 2000), and MgO's barriers on GaN are 2.3 eV for holes and 0.1 for electrons, against a measured 1.2 and 2.8 (Supardan and colleagues, 2019)."], "quench_ps": 14.1, "partly_crystallised": false, "density_g_cm3": 5.505, "optical_permittivity_zz": 4.047, "gap_ev": {"r2scan": 2.818, "hse06": 3.702, "dielectric_dependent_pbe0": 4.404, "dielectric_dependent_pbe0_with_vibrations": 4.258}, "cations": {"Ga": {"anions_around": 3.909, "median_bond_angstrom": 1.882}, "La": {"anions_around": 6.455, "median_bond_angstrom": 2.512}}, "largest_force_left_ev_angstrom": 0.035, "structure_from_learned_potential": {"lattice_angstrom": [[11.869, 0.0, 0.0], [0.0, 11.869, 0.0], [0.0, 0.0, 11.869]], "sites_fractional": [["O", 0.7061, 0.7845, 0.7819], ["O", 0.0966, 0.1681, 0.4245], ["O", 0.6413, 0.0176, 0.6576], ["La", 0.0136, 0.7931, 0.6025], ["O", 0.9899, 0.0855, 0.8178], ["O", 0.6476, 0.3545, 0.9688], ["La", 0.6595, 0.6863, 0.1762], ["La", 0.802, 0.62, 0.7664], ["Ga", 0.2572, 0.9395, 0.6148], ["O", 0.0962, 0.2975, 0.6606], ["Ga", 0.0809, 0.2585, 0.3002], ["O", 0.3029, 0.8902, 0.1071], ["N", 0.8789, 0.0104, 0.2076], ["La", 0.1416, 0.9399, 0.8601], ["La", 0.23, 0.6229, 0.7649], ["O", 0.0639, 0.0322, 0.0354], ["Ga", 0.7946, 0.919, 0.304], ["La", 0.5261, 0.8195, 0.7149], ["O", 0.6398, 0.5213, 0.7371], ["O", 0.8853, 0.9706, 0.6145], ["Ga", 0.9676, 0.736, 0.2693], ["Ga", 0.4415, 0.1735, 0.3269], ["Ga", 0.8589, 0.1648, 0.1748], ["O", 0.4416, 0.437, 0.0416], ["N", 0.3325, 0.764, 0.3167], ["N", 0.8898, 0.4715, 0.9281], ["Ga", 0.7983, 0.6934, 0.4458], ["O", 0.4331, 0.6506, 0.7769], ["O", 0.4803, 0.0417, 0.2317], ["N", 0.5017, 0.7063, 0.4932], ["Ga", 0.5697, 0.5905, 0.4054], ["O", 0.1654, 0.993, 0.2607], ["O", 0.409, 0.9285, 0.5842], ["O", 0.5896, 0.2826, 0.6658], ["La", 0.5651, 0.3616, 0.1671], ["O", 0.4552, 0.7006, 0.0694], ["Ga", 0.1324, 0.5254, 0.2622], ["N", 0.4436, 0.8982, 0.8845], ["O", 0.703, 0.1776, 0.2147], ["Ga", 0.379, 0.6468, 0.2011], ["N", 0.7219, 0.5953, 0.3562], ["O", 0.0536, 0.6099, 0.671], ["O", 0.2005, 0.8189, 0.6951], ["La", 0.0943, 0.6608, 0.0367], ["Ga", 0.0241, 0.9644, 0.17], ["Ga", 0.3484, 0.686, 0.4574], ["Ga", 0.1995, 0.0533, 0.4029], ["O", 0.1714, 0.2341, 0.1812], ["O", 0.2024, 0.0646, 0.6948], ["O", 0.1131, 0.4035, 0.3553], ["La", 0.2371, 0.2538, 0.7885], ["O", 0.6943, 0.9883, 0.4113], ["Ga", 0.8001, 0.3504, 0.0019], ["La", 0.4811, 0.9073, 0.3792], ["N", 0.2448, 0.5728, 0.1665], ["N", 0.5643, 0.2218, 0.4165], ["O", 0.699, 0.0478, 0.9176], ["La", 0.4766, 0.1307, 0.5868], ["O", 0.1436, 0.9459, 0.5048], ["O", 0.9276, 0.2656, 0.2727], ["O", 0.5504, 0.4532, 0.4724], ["O", 0.7647, 0.4448, 0.1392], ["La", 0.5356, 0.5483, 0.914], ["Ga", 0.9989, 0.1568, 0.9578], ["O", 0.4277, 0.1552, 0.7756], ["O", 0.7022, 0.629, 0.9868], ["O", 0.8367, 0.6911, 0.5903], ["La", 0.7036, 0.3543, 0.5357], ["O", 0.7939, 0.1694, 0.4924], ["Ga", 0.6907, 0.1479, 0.3685], ["La", 0.6222, 0.0215, 0.0921], ["O", 0.8916, 0.4254, 0.4961], ["La", 0.818, 0.943, 0.8074], ["O", 0.6586, 0.8676, 0.2277], ["O", 0.9787, 0.825, 0.8046], ["O", 0.2624, 0.0945, 0.9303], ["La", 0.2972, 0.0919, 0.126], ["La", 0.8865, 0.4585, 0.3024], ["O", 0.4879, 0.1333, 0.002], ["N", 0.8701, 0.2151, 0.0258], ["Ga", 0.8297, 0.5601, 0.0452], ["O", 0.1009, 0.2814, 0.945], ["La", 0.4614, 0.5008, 0.6355], ["O", 0.0421, 0.4703, 0.13], ["O", 0.4006, 0.2703, 0.2094], ["O", 0.274, 0.5877, 0.5458], ["O", 0.2288, 0.75, 0.9318], ["O", 0.0281, 0.6105, 0.3432], ["Ga", 0.3681, 0.8083, 0.9894], ["Ga", 0.7555, 0.0285, 0.5551], ["La", 0.0748, 0.4578, 0.553], ["Ga", 0.4078, 0.0492, 0.8901], ["O", 0.5074, 0.5688, 0.2542], ["Ga", 0.2196, 0.8403, 0.2319], ["La", 0.0244, 0.127, 0.6074], ["O", 0.3244, 0.4232, 0.7462], ["N", 0.3513, 0.0833, 0.4207], ["O", 0.8792, 0.6626, 0.1502], ["La", 0.6114, 0.2056, 0.8463], ["Ga", 0.0327, 0.4183, 0.9693], ["O", 0.1567, 0.5063, 0.9265], ["La", 0.2633, 0.3859, 0.0854], ["N", 0.8802, 0.8089, 0.3772], ["N", 0.0721, 0.8091, 0.1774]]}, "structure_after_r2scan": {"lattice_angstrom": [[11.561, 0.1, -0.205], [0.1, 12.018, 0.263], [-0.205, 0.263, 12.008]], "sites_fractional": [["O", 0.7153, 0.7473, 0.7866], ["O", 0.1059, 0.1663, 0.4232], ["O", 0.6406, 0.9706, 0.6389], ["La", 0.0258, 0.7815, 0.5597], ["O", 0.982, 0.0798, 0.8225], ["O", 0.643, 0.3531, 0.9699], ["La", 0.6472, 0.6963, 0.1721], ["La", 0.8175, 0.5955, 0.735], ["Ga", 0.2501, 0.9358, 0.6256], ["O", 0.077, 0.2867, 0.6548], ["Ga", 0.0915, 0.2653, 0.3034], ["O", 0.2928, 0.9089, 0.0857], ["N", 0.8788, 0.0194, 0.2067], ["La", 0.1469, 0.9461, 0.8753], ["La", 0.2176, 0.6347, 0.7703], ["O", 0.0722, 0.051, 0.0417], ["Ga", 0.8036, 0.9226, 0.3041], ["La", 0.5282, 0.8108, 0.7191], ["O", 0.6411, 0.4855, 0.7143], ["O", 0.9006, 0.9441, 0.6237], ["Ga", 0.9685, 0.7374, 0.2581], ["Ga", 0.4511, 0.1767, 0.333], ["Ga", 0.8626, 0.175, 0.1783], ["O", 0.4422, 0.4496, 0.0331], ["N", 0.3418, 0.7778, 0.3066], ["N", 0.8783, 0.48, 0.9308], ["Ga", 0.7948, 0.6967, 0.4342], ["O", 0.4298, 0.6378, 0.7682], ["O", 0.4858, 0.0476, 0.2375], ["N", 0.4882, 0.6825, 0.4976], ["Ga", 0.5657, 0.5816, 0.4039], ["O", 0.1738, 0.9997, 0.2576], ["O", 0.4, 0.9116, 0.5864], ["O", 0.6499, 0.2152, 0.6812], ["La", 0.5678, 0.3762, 0.1698], ["O", 0.454, 0.7206, 0.0817], ["Ga", 0.1275, 0.5267, 0.2588], ["N", 0.4163, 0.9038, 0.8603], ["O", 0.7072, 0.1913, 0.2285], ["Ga", 0.3746, 0.6552, 0.2037], ["N", 0.7175, 0.5982, 0.3519], ["O", 0.0297, 0.6062, 0.679], ["O", 0.1677, 0.8281, 0.7042], ["La", 0.0771, 0.6819, 0.0258], ["Ga", 0.0251, 0.9728, 0.1664], ["Ga", 0.3339, 0.7072, 0.4504], ["Ga", 0.2083, 0.0507, 0.4011], ["O", 0.1782, 0.2495, 0.1835], ["O", 0.2067, 0.0661, 0.6936], ["O", 0.1117, 0.4074, 0.3613], ["La", 0.226, 0.2561, 0.7799], ["O", 0.7068, 0.9865, 0.41], ["Ga", 0.7996, 0.3561, 0.0072], ["La", 0.4899, 0.9159, 0.3811], ["N", 0.2421, 0.5783, 0.1709], ["N", 0.5737, 0.2136, 0.4333], ["O", 0.7059, 0.0118, 0.9243], ["La", 0.4883, 0.1117, 0.5989], ["O", 0.1466, 0.9438, 0.5002], ["O", 0.9332, 0.2712, 0.2724], ["O", 0.5491, 0.4449, 0.4778], ["O", 0.7728, 0.4392, 0.1428], ["La", 0.5547, 0.5313, 0.8983], ["Ga", 0.9898, 0.1609, 0.9532], ["O", 0.4358, 0.1698, 0.7741], ["O", 0.6833, 0.6196, 0.0053], ["O", 0.829, 0.7069, 0.5781], ["La", 0.7059, 0.3443, 0.5579], ["O", 0.815, 0.1491, 0.5046], ["Ga", 0.7049, 0.1492, 0.3809], ["La", 0.6419, 0.0339, 0.108], ["O", 0.886, 0.4298, 0.5095], ["La", 0.8289, 0.9107, 0.822], ["O", 0.6632, 0.8735, 0.2297], ["O", 0.9872, 0.816, 0.8993], ["O", 0.2633, 0.1111, 0.925], ["La", 0.2987, 0.1059, 0.1203], ["La", 0.8839, 0.4572, 0.3149], ["O", 0.4937, 0.1183, 0.0001], ["N", 0.8527, 0.21, 0.0216], ["Ga", 0.8271, 0.5625, 0.0516], ["O", 0.0863, 0.2897, 0.9352], ["La", 0.4459, 0.5133, 0.6201], ["O", 0.0363, 0.4764, 0.127], ["O", 0.4132, 0.2734, 0.2097], ["O", 0.2227, 0.6501, 0.5355], ["O", 0.2334, 0.7487, 0.9335], ["O", 0.0227, 0.6092, 0.3375], ["Ga", 0.3692, 0.8181, 0.9852], ["Ga", 0.767, 0.0043, 0.5582], ["La", 0.0863, 0.4573, 0.5623], ["Ga", 0.4077, 0.0559, 0.8831], ["O", 0.5024, 0.5654, 0.2553], ["Ga", 0.2258, 0.8534, 0.2177], ["La", 0.0189, 0.1177, 0.5976], ["O", 0.2708, 0.4384, 0.6912], ["N", 0.3627, 0.0827, 0.4246], ["O", 0.8719, 0.6727, 0.1441], ["La", 0.6374, 0.19, 0.8635], ["Ga", 0.0289, 0.4284, 0.968], ["O", 0.1534, 0.5149, 0.9264], ["La", 0.2628, 0.4045, 0.0849], ["N", 0.8904, 0.8057, 0.371], ["N", 0.0727, 0.8183, 0.1732]]}, "run_times": ["r²SCAN and HSE06 on the channel's crystal in our DFT code (8 atoms): 8 s on 16 vCPUs (Intel Xeon).", "melt, quench and vibrations of the glass with PET-MAD, 6 runs (104 atoms): 1,537 to 4,148 s each on 4 vCPUs (AMD EPYC).", "r²SCAN relaxation of the glass in our DFT code, 6 runs (104 atoms): 262 to 788 s each on 16 vCPUs (Intel Xeon).", "levels of the glass in our DFT code, once with HSE06 and twice with dielectric-dependent PBE0, 6 runs (104 atoms): 551 to 705 s each on 16 vCPUs (Intel Xeon).", "melt and quench of the insulator on the channel with PET-MAD, 10 runs (278 atoms): 1,069 to 2,446 s each on 16 vCPUs (AMD EPYC).", "r²SCAN relaxation of the stack in our DFT code, 10 runs (374 atoms): 213 to 881 s each on 16 vCPUs (Intel Xeon)."]}